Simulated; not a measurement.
{"property": "adsorption energy", "adsorbate": "SiH(NMe2)3", "adsorbate_name": "tris(dimethylamino)silane", "adsorbate_formula": "C6H19N3Si", "surface": "bare MgO(100)", "series": ["Adsorption of the dimethylaminosilanes on bare MgO(100), changing the number of amino groups", "Adsorption of SiH(NMe2)3 on bare oxides, changing the oxide"], "definition": "The energy of the slab with one adsorbate, less those of the relaxed clean slab and the free adsorbate, so that a negative one means binding. It has no zero-point, thermal or spin–orbit term.", "method": "Plane-wave PAW DFT, with a dipole correction and Gaussian smearing of 0.01 eV, extrapolated to none. r²SCAN+rVV10 relaxed the slabs at a cutoff of 570 eV with the Γ point. rev-vdW-DF2, RPBE-D3, HSE06-D3 and ωB97M-V are self-consistent single points on those structures, at 510 eV (570 for ωB97M-V). D3 is the dftd3 library's, with zero damping for RPBE and Becke–Johnson damping for HSE06. The free adsorbate is in a box, at Γ, relaxed from a conformer that the learned potential OrbMol chose. The DFT code's cutoffs are the middle of a smooth edge, and its single points have its search for lower electronic states. The slab's runs have no spin, and that with the adsorbate was tested for a magnetic state.", "slab": "The slab was cut from the bulk crystal, with 3 planes, of which the lowest is held. Its back is bare and relaxed. Its cell has 48 Mg and 48 O, and one adsorbate on one side, which is 0.71 per nm².", "search": "The learned potential PET-MAD with D3 and another learned potential proposed poses from 240 starts and 48 further moves. DFT took a few steps in 10 trials, and went on to relax 4. The search was for the whole molecule, and didn't look for its reactions, whose products may lie much lower. Starts were put in contact, so a barrier may lie between the gas and a structure here.", "known_errors": "Against 25 measured energies of small molecules on bare MgO, TiO₂ and ZnO, r²SCAN+rVV10 passed our check. It missed them by 0.12 eV on average (20% of their mean), always binding too strongly, and changes between like cases by 0.08 eV (23%). The other methods' errors in the energies were 9% in rev-vdW-DF2, 17% in RPBE-D3, 24% in HSE06-D3 and 19% in ωB97M-V. None of those adsorbates had Si, so this case counts as unchecked. In 76 adsorptions of molecules on silicon and, less often, its oxide and nitride, mostly weak ones, the mean differences from our values corrected to CCSD(T) were 8% (0.05 eV) for r²SCAN+rVV10, 10% for rev-vdW-DF2, 12% for ωB97M-V, 15% for RPBE-D3 and 17% for HSE06-D3. In 70 random cases, two searches that were at least as thorough as this one differed by over 0.05 eV in five (by up to 1.2 eV, or about 50%), and in a sixth only one of them found a minimum with the molecule whole. So a lower structure is missed in a few per cent or more. In 25 cases, 1.3 to 2 times the area moved the energy by 0.02 eV on average (1%), and 0.19 at most. In 27 cases on nine crystalline faces, a slab half as thick again moved it by 0.01 eV on average (1%) and 0.08 at most, but on rutile TiO₂(110) the thickness moved it by up to 0.3 eV (12%).", "adsorption_energy_eV": {"r²SCAN+rVV10": -0.89, "rev-vdW-DF2": -0.6, "RPBE-D3": -1.18, "HSE06-D3": -1.2, "ωB97M-V": -0.99}, "agreement": "The 5 functionals agree on the sign. They span 0.60 eV, or 67% of r²SCAN+rVV10's value.", "log10_of_the_desorption_rate_per_s": {"about": "Only an estimate, which takes the binding energy for the barrier. Its prefactor of 1e16 per second is assumed, and could be off by two or three powers of ten. Each 0.1 eV of error in the energy is about another, and r²SCAN+rVV10 mostly binds too strongly, so the true rate is probably higher, and may lie outside the range. A reaction may come first.", "150 °C": {"r²SCAN+rVV10": 5, "range_over_the_functionals": [2, 9]}, "300 °C": {"r²SCAN+rVV10": 8, "range_over_the_functionals": [5, 11]}}, "in_r²SCAN+rVV10": {"geometry": {"about": "A bond here is a distance within 0.4 Å of the sum of two covalent radii, or 0.3 Å with H, and a partial one within about 0.7 Å.", "binding": "Its N is near enough to the surface's Mg for a long or partial bond.", "bonds_to_the_surface": {"adsorbate N (which had bonds to 2 C and 1 Si) to surface Mg (which had bonds to 5 O)": {"ang": [2.52], "bond_index_ICOBI": [0.08]}}, "height_of_its_lowest_N_over_the_outermost_Mg_and_O_ang": 2.6, "its_most_changed_bonds_free_and_adsorbed_ang": {"Si–N": [[1.716, 1.776], [1.718, 1.757], [1.713, 1.703]], "C–N": [[1.447, 1.477], [1.446, 1.476], [1.445, 1.475], [1.449, 1.475]], "C–H": [[1.101, 1.091], [1.098, 1.089], [1.09, 1.099], [1.101, 1.092]]}, "angles_free_and_adsorbed_deg": {"at its bonded N": [[112.7, 121.9, 122.7], [106.8, 110.9, 113.0]]}, "largest_move_in_the_slab_but_for_H_ang": {"Mg": 0.15}, "shortest_distance_to_its_periodic_images_ang": 5.24}, "parts_of_the_energy_eV": {"straining_the_slab": 0.19, "straining_the_adsorbate": 0.65, "between_its_periodic_images_without_the_slab": 0.0, "joining_the_two_in_those_shapes": -1.73}, "rVV10's_term_within_the_whole_eV": -0.65, "bader_charges_e": {"net_on_the_adsorbate's_atoms": -0.12, "at_its_closest_bonds_before_and_after": {"adsorbate N (which had bonds to 2 C and 1 Si)": [-1.53, -1.51], "surface Mg (which had bonds to 5 O)": [1.74, 1.75]}}, "dipole_of_the_free_adsorbate_debye": 0.69, "shift_of_the_vacuum_level_on_adsorption_eV": -0.56, "other_relaxed_structures": [{"binding": "2 of its N are each bonded to 1 Mg of the surface.", "closest_bonds": ["adsorbate N (which had bonds to 2 C and 1 Si) to surface Mg (which had bonds to 5 O), 2.44 Å", "adsorbate N (which had bonds to 2 C and 1 Si) to surface Mg (which had bonds to 5 O), 2.46 Å"], "energy_from_the_same_zero_eV": -0.89}], "structure": {"about": "In Å, from the slab's nearest atom, with z along the outward normal.", "cell_ang": [[11.866, 0.0, 0.0], [0.0, 11.866, 0.0], [0.0, 0.0, 25.0]], "adsorbate": ["Si 1.27 -2.57 3.45", "H 1.41 -3.15 4.83", "C 1.49 -0.20 4.80", "N 0.89 -0.93 3.69", "C 0.11 -0.07 2.83", "H 2.22 0.54 4.45", "H 2.00 -0.88 5.48", "H 0.72 0.33 5.37", "H -0.45 -0.67 2.11", "H 0.73 0.67 2.31", "H -0.63 0.49 3.42", "C -1.38 -3.02 3.19", "N -0.06 -3.39 2.64", "C 0.06 -4.85 2.77", "H -1.59 -1.96 3.06", "H -1.47 -3.27 4.25", "H -2.14 -3.59 2.64", "H -0.82 -5.31 2.32", "H 0.12 -5.17 3.82", "H 0.95 -5.20 2.23", "C 3.78 -1.82 3.06", "N 2.84 -2.89 2.69", "C 3.43 -4.17 3.12", "H 3.40 -0.85 2.75", "H 4.73 -1.98 2.55", "H 3.97 -1.80 4.15", "H 3.63 -4.19 4.20", "H 2.78 -5.01 2.88", "H 4.37 -4.33 2.58"], "nearest_atoms_of_the_slab": ["Mg 0.00 0.00 0.00", "O 1.48 -4.48 0.05", "O -1.50 -1.48 0.08", "O 1.48 1.49 0.05", "O 4.46 -4.46 0.07", "Mg -0.01 -2.99 0.15", "O -1.51 -4.47 0.05", "Mg 2.94 -2.96 0.17", "Mg -0.01 -5.94 -0.01", "O 4.45 -1.48 0.05", "Mg -2.98 -2.97 0.00", "O 1.47 -1.47 0.08", "Mg 2.96 0.00 0.00", "Mg 5.93 -2.97 0.00", "Mg 2.97 -5.94 0.00", "O -1.49 1.48 0.06", "O 1.48 -7.42 0.06", "O -1.49 -7.42 0.06", "Mg -2.98 -5.94 0.00", "Mg -0.01 2.96 0.01", "Mg -2.97 -0.01 0.02", "Mg 5.93 -5.94 0.01", "Mg 5.93 0.00 0.01", "O -4.46 -4.45 0.06", "O 7.41 -1.49 0.06", "O 4.44 1.48 0.07"]}}, "orbital_levels_from_the_vacuum_eV": {"about": "A thin slab's edges differ from a thick crystal's, and may be those of either face. An empty level within 1.2 eV of the vacuum is left out.", "r²SCAN+rVV10": {"clean_slab_over_the_whole_zone": {"highest_filled": -5.45, "lowest_empty": -1.36}, "free_adsorbate": {"highest_filled": -4.91}, "with_the_adsorbate_on_the_mesh": {"highest_filled": -4.89, "shares_of_those_on_the_adsorbate": [0.0]}}, "HSE06": {"clean_slab_over_the_whole_zone": {"highest_filled": -6.1, "lowest_empty": -1.22}, "free_adsorbate": {"highest_filled": -5.6}, "with_the_adsorbate_on_the_mesh": {"highest_filled": -5.56, "shares_of_those_on_the_adsorbate": [0.0]}}}, "runs_below": "They are those on the slab with its adsorbate, and any that ran out of memory. The references' had like inputs, and are left out with their warnings. The first steps were stopped after six on purpose, which the DFT code can call a failure.", "run_times": ["relaxations with a learned potential, and not DFT (125 atoms): 44 s on one shared H100.", "search for poses with the learned potential PET-MAD-S 1.6.0 and D3 (125 atoms): 2,243 s on 16 vCPUs (AMD EPYC).", "r²SCAN+rVV10 first steps from several poses in the DFT code, 3 runs (125 atoms): 217 to 626 s each on 8 vCPUs (AMD EPYC, Intel Xeon).", "r²SCAN+rVV10 relaxation, 4 runs (125 atoms): 31 to 170 s each on 8 vCPUs (AMD EPYC, Intel Xeon).", "r²SCAN+rVV10 single point, 2 runs (125 atoms): 210 to 215 s each on 8 vCPUs (AMD EPYC, Intel Xeon).", "rev-vdW-DF2 and RPBE single points (125 atoms): 83 s on 8 vCPUs (Intel Xeon).", "HSE06 single point (125 atoms): 695 s on 8 vCPUs (Intel Xeon).", "ωB97M-V single point (125 atoms): 1,191 s on 8 vCPUs (Intel Xeon)."]}